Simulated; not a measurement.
{"formula": "Li2Mn3Cl8", "space_group": "Cmce", "property": "magnetic ordering temperature, exchange couplings and magnons", "method": {"name": "r²SCAN+U (U = 1.7 eV on Mn) fit to collinear orders' energies, with a classical Monte Carlo", "program": "The DFT code and UppASD 6.0.2", "known_error": "On oxides and fluorides with a U it was mostly too low, and came within a quarter of the measured ordering temperature for 7 of 9 in our first test but only 1 of 11 in a second, where it gave 0.1 to 2 times the measured one, and it was far too high for a ferromagnetic iodide."}, "notes": ["These values belong to the calculated collinear order, which may well not be the real one, and another order would have others.", "The couplings are from the energies of collinear orders, with the relaxed crystal held. 21 runs were made, in cells of up to 52 atoms. The k-meshes have 12 to 27 points.", "The model leaves out anisotropy, which can hold a collinear order against a small gain.", "The Curie–Weiss temperature is much rougher than an ordering temperature, and can have the wrong sign where couplings compete.", "A coupling's neighbours are the number of such pairs that an atom of its first site has, on average.", "With the same couplings, quantum spins S would have mean-field and Curie–Weiss temperatures (S + 1)/S times as large as these classical ones.", "With a U the couplings and magnons may still be too strong. Classical spins order too low, which can hide that in the temperature.", "An element's sites are numbered as they come in the structure.", "The remaining notes are on the crystal's structure and ground state.", "In our tests on five chlorides and bromides, the gap in r²SCAN with a U was up to 1.5 eV too narrow.", "r²SCAN+U can choose the wrong magnetic order, or give one to a crystal that really has none."], "caution": "Some of these results are doubtful; see the notes after them.", "values": {"neel_temperature_K": null, "mean_field_temperature_K": null, "curie_weiss_temperature_K": 1.8, "model_keeps_the_order": false, "magnon_bandwidth_meV": null, "mean_spins_with_what_they_induce_μB": {"Mn1": 5.0, "Mn2": 5.0}, "chief_couplings": [{"pair": "Mn2–Mn2", "distance_Å": 3.76, "neighbours": 2, "spins": "opposed", "J_meV": -0.67}, {"pair": "Mn2–Mn2", "distance_Å": 7.28, "neighbours": 4, "spins": "parallel", "J_meV": -0.08}, {"pair": "Mn2–Mn2", "distance_Å": 7.35, "neighbours": 2, "spins": "opposed", "J_meV": -0.08}, {"pair": "Mn2–Mn2", "distance_Å": 7.53, "neighbours": 2, "spins": "parallel", "J_meV": -0.15}, {"pair": "Mn2–Mn2", "distance_Å": 7.61, "neighbours": 2, "spins": "opposed", "J_meV": -0.15}, {"pair": "Mn2–Mn2", "distance_Å": 7.61, "neighbours": 2, "spins": "opposed", "J_meV": -0.09}, {"pair": "Mn1–Mn2", "distance_Å": 3.8, "neighbours": 4, "spins": "half opposed", "J_meV": 0.84}, {"pair": "Mn1–Mn1", "distance_Å": 6.47, "neighbours": 4, "spins": "opposed", "J_meV": -0.04}]}, "structure": {"cell": {"a": 7.526, "b": 14.692, "c": 10.526}, "sites": [["Li", "8f", 0, 0.1269, 0.3895], ["Mn", "4a", 0, 0, 0], ["Mn", "8e", 0.25, 0.3637, 0.25], ["Cl", "8f", 0, 0.0073, 0.7544], ["Cl", "8f", 0, 0.2483, 0.744], ["Cl", "16g", 0.2383, 0.121, 0.9873]], "relaxed_in": "r²SCAN+U (U = 1.7 eV on Mn)", "starting_structure": "a calculated one from the Alexandria database"}, "ground_state": {"method": "r²SCAN+U", "program": "dft", "energy_above_hull_meV_per_atom": 14, "magnetic_order": "antiferromagnetic", "kind_of_order_is_decided_in_this_method": false}, "notes_on_the_results": {"notes": ["They are fitted to E = −Σ J e·e over pairs of unit vectors, so a positive J favours parallel spins. There are 13 couplings, out to 7.6 Å, which take in those of longer bonds. Of the couplings, 5 are too small to tell from none, and taken as none. The fit misses the energies by 0.03 meV per spin, where those energies span 2.7 meV per spin. One of the orders lies 0.18 meV per spin below the calculated order.", "All of one atom's couplings add up to: Mn1 +0.15, Mn2 +1.35 meV. In such a sum each counts as positive where it favours this order. In the model, parallel spins lie 0.24 meV per spin above this order, with the structure held.", "Cooled in UppASD, the model ends in a spiral or canted state, 0.48 meV per spin below this order. That gain is 50.2% of the cooled state's energy. In that state the Mn2–Mn2 pairs at 3.76 Å that are opposed in this order have a mean cosine of −0.13, and the Mn1–Mn2 pairs at 3.80 Å that are opposed in this order have a mean cosine of +0.66.", "In a classical Monte Carlo (UppASD) the cooled state orders at 2.1 K, against 7.4 K in mean field. Since that state isn't the collinear order that was calculated, neither of its temperatures is given as a value.", "The remaining notes are on the crystal's structure and ground state.", "The magnetic order is undecided, since the lowest states are too close to rank with confidence.", "The gap depends on the order: in r²SCAN+U and on the same k-points, another state, with a net moment of 5.0 μB per formula unit, has a gap that is 0.10 eV narrower."]}, "run_times": {"this_property": ["r²SCAN+U single point, 21 runs (spin-polarised): from 12 s (26 atoms, 3×3×3 k-mesh) to 54 s (52 atoms, 12 k-points) on 16 vCPUs, summing to 8.4 min.", "UppASD, classical Heisenberg Monte Carlo temperature scan with the model's ground state (6 spins and 40 couplings per cell, supercells of some thousands of spins): 69 s on 16 vCPUs (AMD EPYC).", "Together these used 2.5 vCPU-hours."]}}